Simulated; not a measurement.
{"formula": "AgCd2GaSe4", "space_group": "I-42m", "property": "point defect", "of": {"defect": "In on Cd's site"}, "method": {"name": "HSE06 supercell at one k-point, with the atoms held where r²SCAN+rVV10 left them after a search in PBEsol, and corrected for its size", "program": "VASP 6.6.1, with our DFT code for the band gap and the permittivities, and pydefect 0.10.1 for the correction", "known_error": "Twenty donors' levels were 0.13 eV from measured ones on average, but the eight deeper than 0.1 eV were 0.3 off and the worst 1.2."}, "notes": ["Charges from +1 to −1 were calculated, in a supercell of 48 atoms whose images lie 11.2 Å apart. There, at one mean-value k-point, away from Γ, VASP relaxed nine defect structures with PBEsol, and then, with r²SCAN+rVV10, the best at each charge that the defect held. A relaxation stops, often at its first step in the second functional, once it is predicted to gain under 4 meV more in the first or 8 meV in the second, and that gain is counted. One that runs out of steps may have up to 50 meV left. The size correction (after Kumagai and Oba) uses a static permittivity of 10.1 to 10.2 by axis.", "Only the nearest neighbours are listed, so longer bonds may be left out.", "A shallow level's depth isn't the hybrid's own, since the model takes its mass and permittivity from the study in r²SCAN.", "The remaining notes are on the crystal's structure and ground state.", "r²SCAN+rVV10 puts Cu's and Ag's filled d levels too high, so such a compound's gap is typically 0.6 to 1.1 eV too narrow, and can close."], "structure": {"cell": {"a": 6.053, "c": 11.533}, "sites": [["Ag", "2a", 0, 0, 0], ["Cd", "4d", 0, 0.5, 0.25], ["Ga", "2b", 0, 0, 0.5], ["Se", "8i", 0.2334, 0.2334, 0.383]], "relaxed_in": "r²SCAN+rVV10", "starting_structure": "a calculated one from the Alexandria database"}, "values": {"host_band_gap_eV": 1.44, "stable_charges": [1, 0], "transition_levels": [{"charges": "+1/0", "above_valence_band_eV": 1.43, "below_conduction_band_eV": 0.01, "kind": "shallow donor"}]}, "ground_state": {"method": "r²SCAN+rVV10", "program": "our DFT code", "energy_above_hull_meV_per_atom": 2, "magnetic_order": "none"}, "notes_on_the_results": {"notes": ["VASP then ran HSE06 on two of the defect's structures and on the perfect cell, with the atoms held. Those are the states that were stable in r²SCAN or might become so, and the hybrid hasn't tested any other charge. The valence-band top is the perfect cell's highest level, moved by r²SCAN's step from its k-point to the true top, and the gap of 1.4 eV is HSE06's by our DFT code.", "As the Fermi level rises through the gap, the defect's charge goes from +1 to 0. (+1/0) is shallow: no deeper state of its electron was found, and a hydrogen-like model with a calculated band mass of 0.11 free-electron masses binds it by roughly 0.015 eV. No negative state was found to be stable in the gap.", "Counting from the valence-band top, the study from r²SCAN+rVV10's energies, in the same gap, has (+1/0) shallow, about 0.015 eV from the conduction-band bottom by a hydrogen-like model.", "At a charge of +1, it has 4 Se at 2.59 Å, where Cd had 4 Se at 2.64 Å.", "At a charge of −1 the extra electrons spread widely from each of the search's usual starting structures that settled in PBEsol, whose conduction band lies too low. So two distorted starting structures were relaxed again at a k-point where that band lies 0.64 eV higher. The lowest structure that kept those electrons localised was relaxed in r²SCAN+rVV10 at the usual k-point, and kept them there too."]}, "run_times": {"this_property": ["Our DFT code, r²SCAN single point, 2 runs (8 atoms): 9 s (75 k-points) and 14 s (200 k-points) on 4 vCPUs (AMD EPYC).", "Our DFT code, r²SCAN single point with band energies, 3 runs (8 atoms, 5×5×5 k-mesh): from 10 s (bands at 3 k-points) to 25 s (bands at 70 k-points) on 4 vCPUs (AMD EPYC), summing to 47 s.", "Our DFT code, HSE06 single point with band energies (8 atoms, 75 k-points, bands at 1 k-point): 47 s on 16 vCPUs (AMD EPYC).", "Our DFT code, r²SCAN DFPT Γ-point phonons, permittivity and Born charges with their ground state (8 atoms, 5×5×5 k-mesh, further k-points of its own for the field's response): 67 s on 16 vCPUs (AMD EPYC).", "pydefect, finite-size charge corrections, 10 runs: 2 to 3 s each on 4 vCPUs (AMD EPYC), summing to 25 s.", "Its runs, timed or not, include those on the perfect crystal, and the semilocal search for the defect's structures."]}}